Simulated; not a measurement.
{"material": "amorphous Al₃₉Zn₃₄Sn₂₇ oxide", "family": "amorphous oxide semiconductors", "design": {"base": "Sn", "second": "Al", "second_percent": 39, "third": "Zn", "third_percent": 34, "fourth": null, "fourth_percent": 0}, "nominal_atomic_percent": {"Al": 15.82, "O": 59.43, "Sn": 10.95, "Zn": 13.79}, "method": "One cell of this glass, which learned potentials quenched from the melt and DFT then relaxed. One cell's values scatter about the glass's. Springs kept the hot anions from pairing. So fast a quench leaves more disorder than a real glass has, and the composition may really crystallise or unmix. VASP then calculated the cells in r²SCAN+rVV10 at one k-point, without spin. A cell counts as relaxed if no force is over 0.15 eV/Å. A learned potential proposes how the ions follow a strain or a field, and directions in which it slides are pinned. That can leave one cell's modulus a fifth too high. The moduli are Voigt's averages, an upper bound. Neighbours are counted within 1.32 times the cation's usual distance to its three nearest anions, and their means are over the cations. The mean bond length averages each kind of bond's median. The formation energy is from the elements' crystals and molecules, whose runs had their own cutoff and k-meshes, with no correction. The electrons' responses are plain r²SCAN's. The spectrum is of independent electrons on a finer mesh, with the empty bands raised by HSE06's shift. Tauc's line is fitted where α is 30,000 to 200,000 per cm, and no gap is given where it ends well below the cells' lowest transitions. The index is at 633 nm, from ε∞ in a finite field, with that spectrum's dispersion.", "check_against_measurements": {"summary": "Against measurements on dense films and bulk glasses of oxides and oxynitrides, this method's mean error, and its root-mean-square error in a change, were: density 1% low and 5% (45 cases); Young's modulus 18% low and 21% (29 cases); index 1% high and 3% (34 cases); dielectric constant κ 3% low and 37% (76 cases); Tauc gap 13% low and 23% (31 cases, and 1 with no value). Over amorphous materials of all sorts, they were 1% high and 2% for 50 bond lengths, and 1% high and 13% for 53 coordination numbers. No formation energy or thermal conductivity was compared.", "properties": {"density": {"bar": "met", "least_change_taken_as_resolved": "12%"}, "Young's modulus": {"bar": "missed, with an error in a change of 21% (23% among films), against a bar of 11% and 64% for predicting no change", "least_change_taken_as_resolved": "26%"}, "refractive index": {"bar": "missed, with an error in a change of 4.1% among films, against a bar of 3.5% and 19% for predicting no change", "least_change_taken_as_resolved": "7%"}, "dielectric constant κ": {"bar": "missed, with an error in a change of 37% (45% among films), against a bar of 15% and 90% for predicting no change", "least_change_taken_as_resolved": "57%"}, "mean bond length": {"bar": "missed, with an error in a change of 2.7% among films, against a bar of 2% and 22% for predicting no change", "least_change_taken_as_resolved": "4%"}, "mean coordination number": {"bar": "missed, with an error in a change of 13% (15% among films), against a bar of 10% and 69% for predicting no change", "least_change_taken_as_resolved": "17%"}}}, "atoms_in_the_cell": {"Al": 16, "O": 60, "Sn": 11, "Zn": 14}, "density_g_per_cm3": 5.147, "youngs_modulus_gpa": 132.252, "mean_coordination": 4.902, "mean_bond_length_angstrom": 1.962, "formation_energy_ev_per_atom": -2.272, "static_dielectric_constant": 12.329, "refractive_index": 1.907, "tauc_gap_ev": 3.082, "bulk_modulus_gpa": 104.942, "shear_modulus_gpa": 51.262, "electronic_dielectric_constant": 3.519, "hse06_gap_between_levels_at_gamma_ev": 3.016, "failures": [], "structure_from_the_learned_potential": {"cubic_cell_side_angstrom": 10.544, "positions_angstrom": {"Al": [[0.912, 1.218, 9.601], [7.714, 8.524, 0.484], [1.424, 4.755, 5.212], [0.021, 9.441, 1.03], [9.99, 6.508, 0.207], [4.03, 7.722, 7.662], [1.784, 7.662, 4.532], [3.507, 4.265, 7.645], [8.251, 2.329, 1.921], [2.042, 4.112, 9.985], [8.143, 5.532, 5.928], [7.916, 9.622, 3.047], [6.004, 5.165, 7.437], [6.793, 2.632, 7.3], [3.668, 9.765, 4.976], [5.256, 3.293, 2.173]], "O": [[1.209, 1.641, 5.159], [7.589, 1.223, 0.773], [9.161, 10.195, 4.319], [5.433, 4.796, 1.262], [9.969, 2.072, 8.707], [6.881, 1.957, 5.582], [4.899, 0.548, 8.973], [4.672, 1.947, 1.169], [1.826, 4.717, 8.318], [6.64, 5.404, 9.061], [6.557, 6.297, 6.18], [9.089, 5.868, 1.689], [4.269, 5.921, 7.712], [0.902, 10.495, 2.145], [0.164, 7.68, 3.927], [1.264, 2.662, 0.073], [0.617, 7.768, 0.795], [2.005, 9.22, 5.319], [6.783, 6.948, 0.843], [4.698, 2.91, 3.788], [5.115, 9.31, 3.971], [5.69, 6.649, 3.407], [7.054, 2.773, 9.203], [7.537, 9.705, 9.649], [2.99, 9.13, 8.072], [7.039, 3.465, 2.604], [9.76, 9.645, 6.925], [9.329, 6.663, 6.481], [5.18, 3.55, 7.281], [2.914, 7.549, 3.17], [2.771, 3.781, 5.9], [9.918, 5.319, 9.364], [2.282, 0.309, 10.324], [4.335, 8.222, 6.015], [8.944, 9.235, 1.655], [6.85, 9.359, 6.393], [7.484, 0.954, 7.737], [2.114, 2.534, 2.597], [1.374, 5.108, 0.797], [10.209, 10.479, 10.068], [5.174, 8.028, 9.008], [4.074, 0.785, 5.835], [7.108, 0.738, 3.141], [6.532, 9.126, 1.783], [0.686, 7.718, 8.313], [1.754, 1.419, 7.976], [9.214, 3.332, 0.767], [3.874, 7.099, 0.707], [4.098, 9.786, 1.256], [7.649, 4.199, 6.952], [9.296, 1.962, 5.85], [7.827, 8.103, 4.084], [8.88, 7.643, 10.023], [3.727, 3.783, 9.479], [8.305, 5.092, 4.222], [0.101, 4.272, 6.345], [3.302, 0.425, 3.564], [0.816, 4.704, 3.562], [1.713, 6.376, 5.789], [9.639, 2.352, 3.059]], "Sn": [[0.347, 2.329, 6.879], [4.734, 8.147, 2.3], [2.73, 0.773, 1.662], [3.016, 2.189, 4.564], [7.138, 5.604, 2.371], [5.325, 6.235, 10.216], [8.379, 1.047, 9.543], [8.244, 0.267, 6.021], [0.302, 5.929, 7.642], [0.444, 3.51, 1.859], [6.125, 7.922, 5.113]], "Zn": [[3.756, 9.551, 9.876], [9.476, 8.721, 8.617], [9.93, 6.081, 3.412], [5.672, 1.193, 4.338], [1.266, 9.121, 7.116], [0.135, 0.746, 3.774], [2.096, 6.801, 1.549], [5.915, 0.4, 1.44], [3.492, 0.594, 7.676], [8.274, 3.053, 4.553], [6.198, 9.743, 8.253], [5.102, 2.38, 9.749], [9.49, 8.311, 5.275], [8.329, 4.223, 9.608]]}}, "structure_relaxed_by_dft": {"cubic_cell_side_angstrom": 10.524, "positions_angstrom": {"Al": [[0.919, 1.25, 9.591], [7.729, 8.478, 0.481], [1.423, 4.763, 5.188], [0.047, 9.437, 1.018], [10.042, 6.446, 0.218], [4.014, 7.71, 7.629], [1.785, 7.672, 4.53], [3.484, 4.264, 7.624], [8.169, 2.201, 1.98], [2.032, 4.145, 9.981], [8.121, 5.528, 5.909], [7.927, 9.615, 3.026], [5.974, 5.146, 7.398], [6.754, 2.604, 7.267], [3.664, 9.758, 4.978], [5.244, 3.279, 2.184]], "O": [[1.214, 1.632, 5.17], [7.465, 1.252, 0.698], [9.147, 10.171, 4.324], [5.427, 4.775, 1.267], [9.966, 2.079, 8.686], [6.843, 1.888, 5.559], [4.897, 0.553, 8.998], [4.628, 1.952, 1.175], [1.813, 4.7, 8.297], [6.618, 5.397, 9.02], [6.544, 6.298, 6.171], [9.094, 5.798, 1.677], [4.245, 5.914, 7.64], [0.917, 10.476, 2.157], [0.174, 7.688, 3.898], [1.284, 2.684, 0.092], [0.64, 7.773, 0.788], [1.991, 9.231, 5.309], [6.774, 6.921, 0.849], [4.704, 2.896, 3.802], [5.156, 9.358, 3.974], [5.689, 6.643, 3.41], [7.026, 2.787, 9.145], [7.573, 9.649, 9.613], [2.979, 9.121, 8.044], [7.022, 3.447, 2.617], [9.751, 9.629, 6.935], [9.296, 6.663, 6.48], [5.139, 3.524, 7.27], [2.938, 7.567, 3.191], [2.753, 3.783, 5.89], [9.893, 5.271, 9.334], [2.261, 0.302, 10.313], [4.323, 8.225, 5.982], [8.947, 9.233, 1.637], [6.861, 9.315, 6.403], [7.467, 0.941, 7.735], [2.095, 2.538, 2.605], [1.281, 5.154, 0.772], [10.193, 10.517, 10.083], [5.137, 8.002, 9.0], [4.053, 0.79, 5.842], [7.194, 0.792, 3.064], [6.54, 9.109, 1.78], [0.687, 7.689, 8.306], [1.792, 1.501, 7.99], [9.161, 3.209, 0.772], [3.876, 7.071, 0.731], [4.09, 9.76, 1.248], [7.595, 4.17, 6.874], [9.268, 1.968, 5.874], [7.825, 8.091, 4.059], [8.896, 7.575, 10.031], [3.741, 3.868, 9.499], [8.288, 5.102, 4.203], [0.09, 4.28, 6.31], [3.32, 0.429, 3.556], [0.82, 4.698, 3.543], [1.704, 6.382, 5.772], [9.606, 2.334, 3.077]], "Sn": [[0.358, 2.346, 6.869], [4.748, 8.138, 2.302], [2.732, 0.794, 1.661], [3.018, 2.186, 4.569], [7.137, 5.571, 2.374], [5.309, 6.192, 10.204], [8.382, 1.051, 9.524], [8.233, 0.263, 6.022], [0.289, 5.91, 7.626], [0.396, 3.49, 1.864], [6.126, 7.917, 5.102]], "Zn": [[3.711, 9.509, 9.857], [9.398, 8.639, 8.574], [9.917, 6.084, 3.403], [5.672, 1.116, 4.259], [1.245, 9.115, 7.113], [0.155, 0.727, 3.789], [2.101, 6.815, 1.572], [5.862, 0.354, 1.302], [3.497, 0.611, 7.682], [8.249, 3.042, 4.56], [6.186, 9.721, 8.257], [5.107, 2.414, 9.736], [9.486, 8.298, 5.262], [8.307, 4.191, 9.629]]}}, "run_times": ["melt and quench on the learned potential PET-MAD-S 1.6 (with VASP's single points, to correct its pressure), 6 runs (101 atoms): 1,670 to 3,248 s each on 16 vCPUs (AMD EPYC, Intel Xeon).", "r²SCAN+rVV10 relaxation in VASP, 6 runs (101 atoms): 660 to 1,928 s each on 16 vCPUs (AMD EPYC, Intel Xeon).", "r²SCAN response to a field in VASP, 4 runs (101 atoms): 1,326 to 1,998 s each on 16 vCPUs (AMD EPYC, Intel Xeon).", "r²SCAN+rVV10 force constants in VASP, 4 runs (101 atoms): 907 to 1,889 s each on 16 vCPUs (AMD EPYC, Intel Xeon).", "r²SCAN+rVV10 elastic constants in VASP, 6 runs (101 atoms): 1,889 to 2,779 s each on 16 vCPUs (AMD EPYC).", "HSE06 levels in VASP, 4 runs (101 atoms): 178 to 289 s each on 16 vCPUs (AMD EPYC, Intel Xeon).", "r²SCAN optical spectrum in VASP, 4 runs (101 atoms): 1,000 to 1,345 s each on 16 vCPUs (AMD EPYC)."]}